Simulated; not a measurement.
{"formula": "CH3CoNa3O7P2", "space_group": "P2_1/m", "property": "refractive index and optical absorption", "method": {"name": "r²SCAN+rVV10 by independent particles, moved to HSE06's gap, without excitons, local fields, phonons or spin–orbit coupling", "program": "dft", "known_error": "We have no test on magnets, and in our tests on 54 other crystals with direct gaps over 1.2 eV, it missed the refractive index measured below the gap by 3% on average."}, "notes": ["The onsets share the error of HSE06's gap. In our tests on 44 magnetic insulators of 3d metals, HSE06 missed the measured gap, mostly an edge of absorption, by 0.7 eV on average, and was usually too wide.", "Coordinates of k are in the reciprocal axes of the conventional cell.", "The remaining notes are on the crystal's structure and ground state.", "Without a U, the gap in r²SCAN+rVV10 of a compound with moments on an open d shell can be several times too narrow.", "r²SCAN+rVV10 can choose the wrong magnetic order, or give one to a crystal that really has none."], "caution": "Some of these results are doubtful; see the notes after them.", "values": {"refractive_index_at_long_wavelengths": 1.55, "electronic_permittivity": 2.41, "refractive_index_at_589_nm": 1.56, "refractive_index_at_589_nm_by_polarisation": {"at 11° from a": 1.55, "at 17° from c": 1.55, "along b": 1.58}, "birefringence_at_long_wavelengths": 0.027, "birefringence_at_589_nm": 0.03, "abbe_number": 71, "onset_of_direct_absorption_at_1_per_μm_eV": 4.84, "onset_above_band_gap_eV": 0.14, "onset_of_direct_absorption_at_10_per_μm_eV": 5.38, "direct_absorption_at_589_nm_per_μm": 0, "efficiency_of_an_ideal_solar_cell_0.5_μm_thick_by_direct_absorption_percent": 0.0}, "structure": {"cell": {"a": 7.588, "b": 7.291, "c": 7.862, "beta": 117.97}, "sites": [["Na", "2e", 0.382, 0.25, 0.2731], ["Na", "4f", 0.2005, 0.002, 0.4731], ["Co", "2a", 0, 0, 0], ["H", "2e", 0.121, 0.25, 0.8796], ["H", "4f", 0.4738, 0.13, 0.9545], ["C", "2e", 0.5645, 0.25, 0.9637], ["P", "2e", 0.6032, 0.25, 0.7536], ["P", "2e", 0.7851, 0.25, 0.1979], ["O", "2e", 0.1035, 0.25, -0.0066], ["O", "2e", 0.3977, 0.25, 0.5763], ["O", "2e", 0.7068, 0.25, 0.3456], ["O", "4f", 0.095, 0.5748, 0.7827], ["O", "4f", 0.2826, 0.5733, 0.2381]], "relaxed_in": "r²SCAN+rVV10", "starting_structure": "a measured one from the Crystallography Open Database"}, "ground_state": {"method": "r²SCAN+rVV10", "program": "dft", "energy_above_hull_meV_per_atom": 74, "magnetic_order": "antiferromagnetic"}, "notes_on_the_results": {"notes": ["Every transition is moved up by 2.89 eV, which makes the least direct gap 4.70 eV, as in HSE06. That is also its band gap.", "The transition across r²SCAN+rVV10's least direct gap, at the zone-boundary point k = (0.5, 0, 0), is forbidden or nearly so: its Kane energy 2|p|²/m is under 0.01 eV. No transition at that point up to 3.0 eV higher has a mean Kane energy of 1 eV.", "Some polarisation reaches 1 per μm at 4.81 eV, but from 4.88 to 5.32 eV none does, and only at 6.99 eV do they all. The first polarisation lies along b and the last perpendicular to the ab plane, 90° apart. In between, the strongest absorption falls back to 0.00 per μm, at 5.02 eV.", "Up to 12 eV, the mean ε₂, smoothed, has 5 peaks, of which the lowest in energy and the most prominent are 0.41 at 5.4 eV, 0.36 at 7.6 eV, 1.3 at 9.2 eV and 1.2 at 9.8 eV.", "The shift exceeds the gap that it corrects, so the strength of the absorption near the edge is uncertain. Where that absorption is strong, the index is uncertain too, even at long wavelengths. In a magnet one shift for all transitions is crude, and those within an ion's own shell, which colour many such crystals, are missing.", "A weaker band lies below the main absorption, and the onset at 1 per μm may be either's."]}, "run_times": {"this_property": ["HSE06 single point with band energies (34 atoms, 3×3×3 k-mesh, bands at 9 k-points, spin-polarised): 2.6 min on 16 vCPUs (AMD EPYC).", "r²SCAN+rVV10 single point with independent-particle optics, 2 runs (34 atoms, 5×5×5 k-mesh, spin-polarised): 7.5 min (1 k-point for the optics, 56 empty bands) and 34 min (99 empty bands) on 16 vCPUs.", "Together these used 12 vCPU-hours."]}}